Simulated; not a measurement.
{"series": "cyclo[CCH(O)CHCHCHCH]* → cyclo[CCCH(O)CHCHCH]* + H*, on the clean faces of conductors", "what_changes": "the face", "about": "These values are gathered from the members' own records, and the series may have further members that aren't given here. A pair of members is compared in the methods that have both. The methods disagree on it if two put it in opposite orders, each by more than any stated margin, and it's otherwise too close to tell if one is within that margin. Signs are counted likewise. A percentage is null where the mean size is within the margin. Agreement between methods doesn't show that they're right.", "quantities": [{"quantity": "the reaction's energy, in eV", "methods_and_checks": ["Plane-wave PAW DFT. rev-vdW-DF2 made the structures and vibrations, from starts that learned potentials proposed, and r²SCAN+rVV10, optB88-vdW and RPBE are single points on those structures. optB88-vdW is close kin to rev-vdW-DF2, so their agreement shows little, and RPBE has no dispersion, so it binds large fragments too weakly. A star marks what is adsorbed. Each fragment is alone in its cell on a clean face, where a film that grows is crowded and rough. Energies are electronic, with no zero-point energy unless they say so. Against 9 binding energies of H, O and small molecules on Ru, Rh and Ir, derived from measurements, the mean absolute error was 0.33 eV (29% of the mean size) in rev-vdW-DF2, 0.49 (43%) in r²SCAN+rVV10, 0.33 (29%) in optB88-vdW and 0.29 (25%) in RPBE. In rev-vdW-DF2, all of them were too strong. RPBE's error is mostly that of NH₃ and two alkanes, which it binds too weakly or not at all. In rev-vdW-DF2, 7 differences between them of over 0.2 eV (0.61 on average) were 25% off, and 100% had the right sign. So rev-vdW-DF2 missed our pass mark (0.2 eV and 25%, with differences under 50% off and 85% right in sign). Trends between faces are barely tested. No measured case had a halogen, a precursor or a large ligand, or was on Mo or a compound."], "members": [{"member": "Rh(211)", "rev-vdW-DF2": -0.11, "r²SCAN+rVV10": -0.16, "optB88-vdW": -0.03, "RPBE": -0.17}, {"member": "Ru(10-11)", "rev-vdW-DF2": -0.05, "r²SCAN+rVV10": -0.09, "optB88-vdW": 0.02, "RPBE": 0.0}], "agreement": {"margin": 0.05, "all methods but RPBE": {"on_each_member's_sign": {"agree": 0, "disagree": 0, "too_close_to_tell": 2}, "on_each_pair's_order": {"agree": 0, "disagree": 0, "too_close_to_tell": 1}}, "all methods": {"on_each_member's_sign": {"agree": 0, "disagree": 0, "too_close_to_tell": 2}, "on_each_pair's_order": {"agree": 0, "disagree": 0, "too_close_to_tell": 1}}, "r²SCAN+rVV10 against rev-vdW-DF2": {"on_each_member's_sign": {"agree": 1, "disagree": 0, "too_close_to_tell": 1}, "on_each_pair's_order": {"agree": 1, "disagree": 0}, "mean_difference": -0.045, "mean_absolute_difference_as_percent_of_the_mean_size": 56.2, "mean_absolute_difference_in_changes_between_members_as_percent_of_their_mean_size": 16.7}, "optB88-vdW against rev-vdW-DF2": {"on_each_member's_sign": {"agree": 0, "disagree": 0, "too_close_to_tell": 2}, "on_each_pair's_order": {"agree": 0, "disagree": 0, "too_close_to_tell": 1}, "mean_difference": 0.075, "mean_absolute_difference_as_percent_of_the_mean_size": 93.8, "mean_absolute_difference_in_changes_between_members_as_percent_of_their_mean_size": 16.7}, "RPBE against rev-vdW-DF2": {"on_each_member's_sign": {"agree": 1, "disagree": 0, "too_close_to_tell": 1}, "on_each_pair's_order": {"agree": 1, "disagree": 0}, "mean_difference": -0.005, "mean_absolute_difference_as_percent_of_the_mean_size": 68.8, "mean_absolute_difference_in_changes_between_members_as_percent_of_their_mean_size": 183.3}}}, {"quantity": "the barrier, as the rise from the reactants to the highest of them, the top and the products, in eV", "methods_and_checks": ["Plane-wave PAW DFT. rev-vdW-DF2 made the structures and vibrations, from starts that learned potentials proposed, and r²SCAN+rVV10, optB88-vdW and RPBE are single points on those structures. optB88-vdW is close kin to rev-vdW-DF2, so their agreement shows little, and RPBE has no dispersion, so it binds large fragments too weakly. A star marks what is adsorbed. Each fragment is alone in its cell on a clean face, where a film that grows is crowded and rough. Energies are electronic, with no zero-point energy unless they say so. Against 15 barriers of small molecules on Ru, Rh, Ir and NiAl, derived from measurements (three are those of functionals that match molecular beams, one of them RPBE), the mean absolute error was 0.41 eV (46% of the mean size) in rev-vdW-DF2, 0.50 (55%) in r²SCAN+rVV10, 0.35 (39%) in optB88-vdW and 0.16 (18%) in RPBE. On average rev-vdW-DF2 put the 7 from the gas 0.56 eV (77%) too low, the 5 splittings on the surface 0.29 eV (31%) too low and the 3 recombinations 0.28 eV (22%) too high. In rev-vdW-DF2, 29 differences between them of over 0.2 eV (0.87 on average) were 58% off, and 86% had the right sign. So rev-vdW-DF2 missed our pass mark (0.2 eV and 25%, with differences under 50% off and 85% right in sign). RPBE met it. Trends between faces are barely tested. No measured case had a halogen, a precursor or a large ligand, or was on Mo or a silicide."], "members": [{"member": "Rh(211)", "rev-vdW-DF2": 0.61, "r²SCAN+rVV10": 0.62, "optB88-vdW": 0.7, "RPBE": 0.55}, {"member": "Ru(10-11)", "rev-vdW-DF2": 0.49, "r²SCAN+rVV10": 0.5, "optB88-vdW": 0.56, "RPBE": 0.54}], "agreement": {"margin": 0.05, "all methods but RPBE": {"on_each_member's_sign": {"agree": 2, "disagree": 0}, "on_each_pair's_order": {"agree": 1, "disagree": 0}}, "all methods": {"on_each_member's_sign": {"agree": 2, "disagree": 0}, "on_each_pair's_order": {"agree": 0, "disagree": 0, "too_close_to_tell": 1}}, "r²SCAN+rVV10 against rev-vdW-DF2": {"on_each_member's_sign": {"agree": 2, "disagree": 0}, "on_each_pair's_order": {"agree": 1, "disagree": 0}, "mean_difference": 0.01, "mean_absolute_difference_as_percent_of_the_mean_size": 1.8, "mean_absolute_difference_in_changes_between_members_as_percent_of_their_mean_size": 0.0}, "optB88-vdW against rev-vdW-DF2": {"on_each_member's_sign": {"agree": 2, "disagree": 0}, "on_each_pair's_order": {"agree": 1, "disagree": 0}, "mean_difference": 0.08, "mean_absolute_difference_as_percent_of_the_mean_size": 14.5, "mean_absolute_difference_in_changes_between_members_as_percent_of_their_mean_size": 16.7}, "RPBE against rev-vdW-DF2": {"on_each_member's_sign": {"agree": 2, "disagree": 0}, "on_each_pair's_order": {"agree": 0, "disagree": 0, "too_close_to_tell": 1}, "mean_difference": -0.005, "mean_absolute_difference_as_percent_of_the_mean_size": 10.0, "mean_absolute_difference_in_changes_between_members_as_percent_of_their_mean_size": 91.7}}}]}